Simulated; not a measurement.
{"material": "amorphous SiO₂/largely crystalline HfO₂ with an oxide layer of Cs, at 3.6×10¹⁴ cations/cm²", "family": "thinner and thicker dipole layers between amorphous silica and largely crystalline hafnia", "design": {"dopant": "Cs", "codopant": null, "share": 50, "cations": 4}, "added_cations_1e14_per_cm2": {"Cs": 3.63}, "method": "Learned potentials made this structure. NEP89 quenched the two films, and PET-MAD relaxed them, and then, with every mass set to 25 u, melted the middle of the stack at 5000 K, held it at 3200 K for 4.5 ps, cooled it to 1400 K in 9 ps and then to 100 K, and relaxed it. r²SCAN at 500 eV (PAW, Γ point, dipole correction) then relaxed it for up to 12 steps, towards 0.12 eV/Å. Atoms tagged 0 stayed where the potentials put them, and those tagged 2 moved as one body. The undoped stacks' and crystalline oxides' values were calculated beforehand in the DFT code, with the same PAW files. A threshold shift is the vacuum step of a blank, which is the same stack with a layer of HfO₂, less this stack's. The blank's layer has as many cations as this one. What HSE06 adds to the blank is taken from a blank with eight. No cell was tested for whether bonds still join the silica to the hafnia.", "check_against_measurements": "At this dose the method failed its check. With La, Al and Y, mean shifts from the blank were 0.165 V off, where predicting no shift gives 0.166, though the three came out in the measured order. From the stack with no layer, which wasn't the check's zero, they were 0.05 V off. The measured values were interpolated or scaled from other doses, and the other elements and quantities are unchecked at this one. No measured shift was compared for Cs.", "limits": "There is no silicon channel, gate metal or fixed charge, and the layer was put at the interface by hand. The potentials have no explicit long-range electrostatics. PET-MAD's energies favour large dipoles more than r²SCAN's do, so it probably exaggerates differences between layers. The slab's free faces can set its gap. The melt's height is fixed by an assumed volume for each oxide, which the added thickness mostly repeats.", "note": "This is one small glass. Its step scatters from glass to glass by 0.6 to 1.2 V, depending on the layer, so only the mean of many is a prediction. A state's shares are as the DFT code divides it among the atoms, and another division would give other shares.", "zero_of_the_shifts": "The blank only adds HfO₂ to HfO₂, which should shift nothing, yet its vacuum step lies 0.21 ± 0.05 V from that of the stack with no layer, for an unknown cause. So the zero of these shifts is unsure by about that much, and those from the blank were mostly more negative than the measured ones.", "threshold_shift_of_all_cells_V": {"mean": -1.535, "standard_error": 0.116, "cells": 126, "mean_from_the_stack_with_no_layer": -1.317}, "r2SCAN": {"vacuum_step_hafnia_less_silica_eV": -0.621, "slab_gap_eV": 3.971, "highest_filled_state_shares": {"Si": 0.05, "O": 0.92, "Hf": 0.0, "Cs": 0.02}, "lowest_empty_state_shares": {"Si": 0.04, "O": 0.5, "Hf": 0.37, "Cs": 0.1}, "threshold_shift_V": -1.122, "largest_force_left_eV_per_angstrom": 0.078, "dopants": {"Cs": {"effective_coordination_number": 5.72, "oxygen_bond_angstrom": 3.116, "share_of_its_oxygens_on_Si": 0.65, "share_of_its_oxygens_on_Hf": 0.48}}, "Si_O_Si_bridges": 45, "oxygens_on_one_Si": 6, "O_O_bonds": 0}, "structure_from_the_learned_potentials": {"cell_angstrom": [10.5, 10.5, 29.0], "elements": "Si O O O O O O Si O Si O O Si O Si Si O O O O O O O Si O Si Si Si O Si O O Si O Si O O O Si Si O O O O O O Si Si O O O O O O Si Si O O O O O Si Si O O O O Si O Si O Si O Hf Hf O Hf Hf Hf O O Hf Hf O O Hf Hf O Hf O O O O O O O Hf O Hf Hf O O O Hf O O O O O O Hf O O Hf O O O Hf O O O Hf O O O Hf O Hf O O O O O O O Hf Hf O Hf Hf O O O O Cs Cs O O Cs Cs", "tags": "000101010101000101100110101010011100000101101001111000110010110010111110122221212221221211212122211112212211221111111222222112211121212112212111111111", "positions_angstrom": [[4.192, 7.309, 6.541], [10.113, 2.678, 7.217], [5.676, 0.878, 5.419], [4.093, 4.952, 12.569], [7.445, 2.252, 6.924], [3.148, 7.554, 12.365], [2.158, 2.069, 6.695], [7.372, 9.03, 10.406], [2.629, 6.923, 6.313], [0.804, 0.82, 12.06], [1.363, 6.406, 8.642], [2.107, 5.588, 10.983], [7.486, 5.762, 8.875], [6.693, 7.176, 8.762], [5.198, 10.013, 6.238], [8.644, 1.141, 10.676], [8.448, 8.192, 6.674], [7.586, 5.29, 10.376], [10.065, 6.03, 10.725], [10.499, 6.681, 6.274], [5.989, 3.708, 5.551], [3.901, 3.037, 10.721], [1.229, 8.063, 10.676], [3.377, 1.341, 7.491], [9.235, 0.649, 15.321], [1.363, 6.176, 7.014], [9.867, 2.053, 14.704], [5.959, 2.256, 6.301], [7.509, 0.006, 11.16], [1.162, 3.162, 7.377], [6.44, 9.789, 7.259], [8.428, 5.127, 12.64], [1.022, 6.528, 10.21], [10.024, 0.438, 11.146], [8.837, 1.728, 7.522], [5.156, 6.067, 6.182], [8.263, 9.516, 9.077], [6.666, 4.734, 7.921], [5.213, 7.354, 9.379], [9.391, 9.774, 16.207], [4.788, 8.552, 5.635], [4.112, 2.296, 13.349], [4.593, 6.317, 10.411], [4.737, 2.256, 7.401], [8.462, 2.523, 11.516], [1.644, 3.34, 8.933], [6.424, 5.077, 6.327], [7.879, 3.526, 12.641], [8.546, 2.923, 14.069], [1.637, 1.915, 11.228], [6.264, 3.49, 12.471], [8.926, 6.031, 8.192], [8.643, 1.626, 9.129], [3.774, 10.405, 6.907], [4.55, 3.354, 12.287], [8.594, 6.154, 11.338], [4.245, 7.67, 8.139], [7.83, 5.786, 5.826], [5.76, 8.706, 10.261], [1.404, 4.589, 6.69], [0.373, 9.131, 16.233], [1.598, 8.325, 12.274], [8.938, 6.659, 6.681], [8.978, 0.225, 6.909], [0.304, 1.558, 13.443], [2.813, 1.052, 8.988], [0.636, 7.676, 13.311], [2.555, 2.382, 9.992], [1.696, 9.994, 12.391], [3.496, 6.13, 11.624], [8.062, 7.734, 11.257], [8.029, 9.513, 7.467], [5.878, 9.733, 17.939], [9.485, 1.546, 23.154], [4.237, 9.379, 22.053], [0.738, 7.94, 23.578], [5.986, 1.544, 23.155], [0.665, 3.145, 18.007], [9.485, 6.795, 23.153], [4.249, 9.652, 19.951], [2.487, 8.263, 21.761], [7.735, 9.382, 22.057], [2.486, 6.792, 23.15], [4.219, 4.385, 19.899], [0.732, 5.5, 23.52], [0.736, 4.129, 22.052], [9.506, 5.889, 19.404], [7.731, 5.502, 23.527], [2.462, 0.596, 19.414], [0.692, 9.679, 19.786], [7.737, 2.694, 23.58], [9.356, 2.104, 17.991], [5.986, 3.015, 21.765], [2.527, 2.002, 17.826], [7.737, 7.944, 23.581], [4.235, 7.941, 23.579], [7.734, 4.132, 22.055], [2.538, 7.243, 17.808], [7.644, 8.461, 18.167], [5.964, 0.568, 19.448], [7.71, 9.664, 19.876], [2.486, 3.012, 21.76], [4.234, 2.691, 23.579], [4.247, 8.409, 18.355], [7.731, 0.253, 23.529], [9.474, 0.293, 21.57], [5.972, 2.019, 17.896], [5.932, 7.253, 17.824], [0.738, 2.691, 23.578], [2.481, 0.288, 21.568], [2.456, 5.769, 19.385], [8.076, 8.835, 16.058], [4.219, 6.913, 19.716], [4.222, 3.158, 18.313], [9.208, 10.043, 17.852], [2.628, 9.732, 17.945], [0.731, 1.714, 19.546], [0.736, 9.379, 22.052], [9.484, 8.267, 21.765], [5.981, 0.292, 21.569], [0.732, 0.25, 23.522], [4.236, 4.13, 22.052], [2.482, 5.538, 21.568], [7.671, 1.725, 19.803], [5.975, 4.487, 17.909], [5.986, 6.792, 23.154], [5.98, 5.541, 21.567], [5.981, 5.841, 19.424], [7.697, 6.928, 19.612], [0.795, 6.918, 19.63], [4.236, 0.25, 23.525], [9.344, 4.58, 17.874], [5.987, 8.266, 21.766], [4.213, 1.687, 19.715], [9.473, 5.542, 21.568], [7.678, 3.196, 18.378], [9.441, 0.673, 19.494], [9.485, 3.017, 21.765], [2.486, 1.543, 23.152], [0.862, 8.421, 18.132], [4.235, 5.499, 23.524], [9.506, 7.427, 17.979], [7.695, 4.424, 19.942], [0.722, 4.382, 19.769], [7.73, 5.941, 15.472], [6.348, 0.348, 14.008], [2.534, 4.466, 17.833], [0.247, 2.84, 15.811], [2.648, 0.583, 15.167], [1.735, 5.653, 14.908]]}, "structure_after_r2SCAN": {"cell_angstrom": [10.5, 10.5, 29.0], "elements": "Si O O O O O O Si O Si O O Si O Si Si O O O O O O O Si O Si Si Si O Si O O Si O Si O O O Si Si O O O O O O Si Si O O O O O O Si Si O O O O O Si Si O O O O Si O Si O Si O Hf Hf O Hf Hf Hf O O Hf Hf O O Hf Hf O Hf O O O O O O O Hf O Hf Hf O O O Hf O O O O O O Hf O O Hf O O O Hf O O O Hf O O O Hf O Hf O O O O O O O Hf Hf O Hf Hf O O O O Cs Cs O O Cs Cs", "tags": "000101010101000101100110101010011100000101101001111000110010110010111110122221212221221211212122211112212211221111111222222112211121212112212111111111", "positions_angstrom": [[4.192, 7.309, 6.541], [10.113, 2.678, 7.217], [5.676, 0.878, 5.419], [4.001, 5.06, 12.576], [7.445, 2.252, 6.924], [3.107, 7.674, 12.31], [2.158, 2.069, 6.695], [7.342, 9.06, 10.392], [2.629, 6.923, 6.313], [0.673, 0.846, 12.029], [1.363, 6.406, 8.642], [2.052, 5.668, 10.996], [7.486, 5.762, 8.875], [6.693, 7.176, 8.762], [5.198, 10.013, 6.238], [8.558, 1.176, 10.665], [8.448, 8.192, 6.674], [7.572, 5.32, 10.376], [10.022, 6.086, 10.706], [10.499, 6.681, 6.274], [5.989, 3.708, 5.551], [3.805, 3.079, 10.722], [1.198, 8.134, 10.599], [3.377, 1.341, 7.491], [8.702, 0.659, 14.999], [1.363, 6.176, 7.014], [9.474, 2.029, 14.536], [5.959, 2.256, 6.301], [7.414, 0.054, 11.116], [1.162, 3.162, 7.377], [6.44, 9.789, 7.259], [8.334, 5.176, 12.618], [0.976, 6.587, 10.192], [9.922, 0.435, 11.105], [8.837, 1.728, 7.522], [5.156, 6.067, 6.182], [8.263, 9.516, 9.077], [6.666, 4.734, 7.921], [5.213, 7.354, 9.379], [8.694, 9.786, 15.895], [4.788, 8.552, 5.635], [3.937, 2.473, 13.377], [4.564, 6.345, 10.416], [4.737, 2.256, 7.401], [8.35, 2.594, 11.426], [1.644, 3.34, 8.933], [6.424, 5.077, 6.327], [7.709, 3.599, 12.519], [8.234, 2.963, 13.939], [1.544, 1.924, 11.209], [6.107, 3.579, 12.313], [8.926, 6.031, 8.192], [8.643, 1.626, 9.129], [3.774, 10.405, 6.907], [4.415, 3.462, 12.267], [8.56, 6.213, 11.344], [4.245, 7.67, 8.139], [7.83, 5.786, 5.826], [5.735, 8.721, 10.237], [1.404, 4.589, 6.69], [-0.36, 9.092, 15.907], [1.531, 8.385, 12.207], [8.938, 6.659, 6.681], [8.978, 0.225, 6.909], [0.06, 1.577, 13.367], [2.813, 1.052, 8.988], [0.549, 7.672, 13.173], [2.501, 2.373, 9.993], [1.599, 10.047, 12.371], [3.441, 6.229, 11.61], [8.019, 7.782, 11.265], [8.029, 9.513, 7.467], [5.071, 9.843, 17.597], [8.668, 1.694, 22.823], [3.42, 9.527, 21.722], [-0.079, 8.088, 23.246], [5.168, 1.692, 22.823], [-0.088, 3.238, 17.752], [8.668, 6.943, 22.822], [3.452, 9.788, 19.618], [1.67, 8.411, 21.429], [6.917, 9.53, 21.725], [1.669, 6.94, 22.819], [3.421, 4.527, 19.572], [-0.085, 5.648, 23.188], [-0.081, 4.277, 21.72], [8.694, 5.998, 19.073], [6.914, 5.65, 23.195], [1.676, 0.707, 19.115], [-0.122, 9.803, 19.475], [6.92, 2.842, 23.249], [8.567, 2.2, 17.664], [5.169, 3.163, 21.434], [1.767, 2.091, 17.564], [6.92, 8.091, 23.25], [3.418, 8.088, 23.248], [6.917, 4.28, 21.723], [1.754, 7.331, 17.498], [6.845, 8.57, 17.844], [5.166, 0.686, 19.11], [6.912, 9.796, 19.522], [1.669, 3.16, 21.428], [3.416, 2.839, 23.248], [3.445, 8.507, 18.045], [6.914, 0.401, 23.198], [8.657, 0.441, 21.238], [5.172, 2.118, 17.568], [5.128, 7.358, 17.49], [-0.079, 2.839, 23.247], [1.664, 0.436, 21.237], [1.657, 5.891, 19.069], [7.328, 8.932, 15.704], [3.424, 7.048, 19.414], [3.441, 3.268, 18.016], [8.477, 10.11, 17.515], [1.811, 9.823, 17.661], [-0.066, 1.826, 19.257], [-0.081, 9.527, 21.721], [8.667, 8.415, 21.434], [5.164, 0.44, 21.238], [-0.085, 0.398, 23.19], [3.418, 4.278, 21.721], [1.665, 5.686, 21.236], [6.872, 1.848, 19.472], [5.178, 4.592, 17.587], [5.169, 6.94, 22.822], [5.163, 5.689, 21.236], [5.178, 5.959, 19.091], [6.881, 7.063, 19.284], [-0.009, 7.036, 19.317], [3.419, 0.397, 23.193], [8.548, 4.678, 17.551], [5.17, 8.413, 21.434], [3.437, 1.821, 19.427], [8.656, 5.69, 21.237], [6.889, 3.3, 18.055], [8.647, 0.779, 19.155], [8.668, 3.164, 21.434], [1.669, 1.691, 22.82], [0.075, 8.509, 17.837], [3.418, 5.646, 23.192], [8.695, 7.517, 17.667], [6.892, 4.558, 19.603], [-0.086, 4.521, 19.474], [6.938, 6.024, 15.185], [5.843, 0.272, 13.694], [1.727, 4.557, 17.541], [-0.222, 2.828, 15.663], [2.355, 0.635, 15.107], [1.326, 5.393, 14.562]]}, "run_times": ["melt and quench of 2 cells with the learned potential PET-MAD, 64 runs (150 atoms): 2,106 to 4,467 s each on 4 vCPUs (AMD EPYC, Intel Xeon).", "r²SCAN relaxation, 127 runs (150 atoms): 109 to 1,030 s each on 16 vCPUs (AMD EPYC, Intel Xeon).", "HSE06 single point, 4 runs (150 atoms): 405 to 669 s each on 16 vCPUs (AMD EPYC, Intel Xeon)."]}